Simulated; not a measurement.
{"formula": "MgMnInO4", "space_group": "P4_122", "property": "effective masses", "method": {"name": "r²SCAN+U without spin–orbit coupling or phonons, as the bare bands' conductivity masses, averaged over each edge's carriers at 300 K", "program": "The DFT code and BoltzTraP2 26.3.1"}, "notes": ["A carrier's mass is the harmonic mean over directions.", "The distance to the next band is the least at one k-point, among the states within 0.1 eV of the edge.", "Spin–orbit coupling on its heavy atoms can change the masses markedly.", "The moments are held in their order, which a real crystal may have lost at 300 K. Another order, even of nearly the same energy, can halve or double a heavy mass.", "Values are capped at 50 mₑ. A heavier mass is only rough, and the interpolation's noise can make it far too light.", "These masses can depend strongly on the U, and with the same U two codes differed by a quarter in one of our tests. Real carriers in such a crystal may hop as small polarons, which are left out.", "The remaining notes are on the crystal's structure and ground state.", "In our tests on oxides, the gap in r²SCAN with a U missed measured ones by 0.5 eV on average, and was about as often too wide as too narrow.", "r²SCAN+U can choose the wrong magnetic order, or give one to a crystal that really has none."], "caution": "Some of these results are doubtful; see the notes after them.", "values": {"electron_mass_mₑ": 1.7, "electron_masses_by_direction_mₑ": {"in the ab plane": 1.2, "along c": 8.8}, "electron_density_of_states_mass_mₑ": 2.2, "effective_density_of_conduction_states_at_300_K_per_cm3": 8.1e+19, "distance_to_the_next_conduction_band_of_its_spin_eV": 0.0, "hole_mass_mₑ": 11, "hole_masses_by_direction_mₑ": {"in the ab plane": "over 50", "along c": 4.0}, "hole_density_of_states_mass_mₑ": 16, "effective_density_of_valence_states_at_300_K_per_cm3": 1.6e+21, "distance_to_the_next_valence_band_of_its_spin_eV": 0.0}, "structure": {"cell": {"a": 5.961, "c": 9.115}, "sites": [["Mg", "4a", 0, 0.2462, 0], ["Mn", "4b", 0.5, 0.2441, 0], ["In", "4c", 0.2564, 0.2564, 0.375], ["O", "8d", 0.0208, 0.2599, 0.7621], ["O", "8d", 0.2606, 0.4674, 0.9911]], "relaxed_in": "r²SCAN+U (U = 1.7 eV on Mn)", "starting_structure": "a calculated one from the Open Quantum Materials Database"}, "ground_state": {"method": "r²SCAN+U", "program": "dft", "energy_above_hull_meV_per_atom": 35, "magnetic_order": "antiferromagnetic"}, "notes_on_the_results": {"notes": ["Holes: 79 mₑ in the ab plane and 3.98 along c, with a harmonic mean of 10.8. Their density-of-states mass, with all bands and valleys, is 16.3 mₑ. At the edge's own wavevector, the next band of its spin lies 0.04 eV lower. Among the states within 0.1 eV of the edge, that vertical distance falls to zero.", "The gap of these bands, 1.24 eV, is well under HSE06's, 2.63, but HSE06 can overstate the gaps of such compounds, so either may be the nearer.", "The magnetic cell is twice as large as the crystal's primitive cell. That folds the bands, so the next band can be the same one, brought from another wavevector.", "A check of the slopes at some points suggests that the interpolation makes the holes about 8% too light."], "on_the_method": {"known_error": "We have no test on magnets or on bands as narrow as its holes', whose masses depend strongly on the functional and the U, and whose real carriers often hop as small polarons."}}, "run_times": {"this_property": ["r²SCAN+U single point with band energies, 8 runs (56 atoms, 64 k-points, spin-polarised): from 39 s (bands at 1 k-point) to 6.5 min (bands at 160 k-points) on 16 vCPUs (AMD EPYC), summing to 35 min.", "BoltzTraP2, band interpolation and Boltzmann transport (56 atoms, 18 bands, 312 irreducible k-points): 7 s on 4 vCPUs (AMD EPYC).", "Together these used 9.5 vCPU-hours."]}}